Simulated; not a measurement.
{"formula": "Ba4MgIn3", "space_group": "P4/mmm", "property": "orbital make-up of the electronic states", "method": {"name": "r²SCAN, with Löwdin's projections of the states", "program": "our DFT code", "known_error": "In our tests on 61 crystals, our DFT code and VASP agreed within 0.05 eV on a centre and 1 point on a share nine times in ten, but another choice of orbitals often changes a share by 10 to 60% of itself, and typically moves a centre by 0.1 eV, or by 0.3 for an early metal's d and 0.7 for a metal's p."}, "notes": ["Our DFT code projects the states on free atoms' orbitals, made orthogonal by Löwdin's method, and our own script averages over energy, so counts and shares are approximate.", "A shell's centre is the mean energy of the middle 80% of its filled states, over all its element's atoms, and its marks are the means around their 10% and 90% points. Its count includes its share of the bonds, so a formally empty shell has one too.", "Energies are from the Fermi level, and states are counted down to −17 eV. A shell may have gaps between its marks, so its centre is a mean and needn't be a level. Weight in a distant band can pull a mark far out, and the centre too.", "Densities of states are of both spins, and are converged to about 5%, except beside narrow peaks and in dips. Those at the Fermi level are averaged over about 0.1 eV, so beside a steep edge they take in its tail.", "The rest of the states lies in shells that aren't named, such as most elements' outer s, or in no orbital, as between the atoms. Most metals' empty p shells aren't projected on, so their neighbours' counts and shares take in part of that weight.", "The empty d shell of Ba is projected on for the shares, and not for the counts.", "The d shell of Ba is wide enough to take in part of the neighbours' states, so its weight at the Fermi level can be too high.", "These states are calculated without spin–orbit coupling, which would split Ba 5p and In 5p."], "caution": "The crystal's structure or ground state is in some doubt; see the notes after the results.", "values": {"filled_shells": {"Ba 5p": {"electrons_per_atom": 6.0, "centre_eV": -14.06, "lower_mark_eV": -14.3, "upper_mark_eV": -13.9}, "In 5s": {"electrons_per_atom": 1.7, "centre_eV": -4.92, "lower_mark_eV": -5.6, "upper_mark_eV": -3.6}, "In 5p": {"electrons_per_atom": 2.8, "centre_eV": -0.9, "lower_mark_eV": -4.0, "upper_mark_eV": -0.2}}, "states_at_the_fermi_level_per_eV_per_atom": 0.6, "mean_states_per_eV_per_atom_in_ranges_from_the_fermi_level": {"−1.5 to 0 eV": 0.85, "−0.3 to 0 eV": 0.77, "0 to 0.3 eV": 0.53, "0 to 1.5 eV": 0.64}, "shares_at_the_fermi_level_percent": {"In 5p": 53, "Ba 5d": 35, "In 5s": 2, "the rest": 10}, "states_at_the_fermi_level_per_eV_per_atom_of_its_element": {"Ba 5d": 0.42, "In 5s": 0.033, "In 5p": 0.84}}, "structure": {"cell": {"a": 6.057, "c": 8.616}, "sites": [["Ba", "4i", 0, 0.5, 0.2543], ["Mg", "1a", 0, 0, 0], ["In", "1b", 0, 0, 0.5], ["In", "1c", 0.5, 0.5, 0], ["In", "1d", 0.5, 0.5, 0.5]], "relaxed_in": "r²SCAN", "starting_structure": "a calculated one from the Alexandria database"}, "ground_state": {"method": "r²SCAN", "program": "our DFT code", "energy_above_hull_meV_per_atom": 62, "magnetic_order": "ferrimagnetic"}, "notes_on_the_results": {"notes": ["Within 1.5 eV of the Fermi level the density of states, per eV and atom and averaged over about 0.1 eV, is highest (1.26) at −0.80 eV. It stays above half of that from −1.33 to −0.03 eV. Within 1.5 eV of the Fermi level it is lowest (0.34) at the lower end of that range.", "The remaining notes are on the crystal's structure and ground state.", "DFT often gives a metal weak moments that the real one lacks, so this one's may not be real."]}, "run_times": {"this_property": ["Our DFT code, r²SCAN single point with density of states, 4 runs (8 atoms, 144 k-points, 968-point k-mesh for the density of states, spin-polarised): 48 to 57 s each on 16 vCPUs (AMD EPYC), summing to 3.4 min.", "Of these, the runs added for the analysis of the shells (methods run: r²SCAN) used 29 vCPU-minutes.", "Of these, the runs added for the analysis of the Fermi level (methods run: r²SCAN) used 26 vCPU-minutes.", "A calculation may also rest on runs that weren't added for it."]}}